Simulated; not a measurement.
{"property": "core-level binding energies and their shifts (XPS)", "surface": "amorphous HfO₂ with 6.7 F per nm²", "species": "ClF3 (chlorine trifluoride), after a reaction on the surface. It is split into ClF2 (bonded to the surface's Hf) and F (bonded to the surface's Hf). Within the adsorbate 1 Cl–F bond opened. Within the slab 1 O–O bond formed.", "structure_from": "r²SCAN+rVV10 in our DFT code relaxed it, after a search with a learned potential. That search was for the whole adsorbate and met this product on the way, so other products may lie lower, and the barrier to it wasn't calculated. In that functional it lies at -2.83 eV from the clean slab and the free adsorbate.", "series": ["Core levels of the products of the adsorption of fluorinating gases on amorphous HfO₂ with 6.7 F per nm², changing the gas", "Core levels of the products of the adsorption of the compounds MF3 on amorphous HfO₂ with 6.7 F per nm², changing the central atom M"], "slab": "The slab was cut from a glass that the learned potential PET-MAD-S 1.6 quenched from the melt, and that r²SCAN+rVV10 relaxed to zero stress. Its lower part is held, and carries three split water molecules. That potential placed the water, and annealed the slab, and r²SCAN+rVV10 then chose among several forms. The top's F atoms took the places of the hydroxyls from four split water molecules. Here its cell has 55 O, 28 Hf, 11 F, 6 H and Cl in all, on 1.19 nm², which makes 0.84 of the added species per nm². This is one patch of 1.2 nm² of one glass, whose sites differ from each other and from other patches'. The clean face is metastable, as a rearranged form of a slab of 97 atoms lies about 0.3 eV lower in r²SCAN+rVV10.", "definition": "A binding energy is the energy that takes one electron out of that atom's core shell, with the other electrons relaxed and the nuclei held, as in the main line of an X-ray photoelectron spectrum (XPS). It counts from the clean face's vacuum level, with the substrate's own lines held where they are on the clean face, as spectra are aligned in practice. A measured spectrum counts from the sample's Fermi level, and so lies several eV lower, so it's the distances between the lines here, the substrate's included, that compare with one. A shift is this line less the other, so that a positive one is a higher binding energy. Its initial-state part is the change in the depth of the shell's Kohn–Sham level without a hole, and its final-state part is the rest, which is negative where the hole is better screened. Satellites, multiplets and vibrations are left out.", "method": "Plane-wave PAW DFT in VASP 6.6.1, in r²SCAN, HSE06 and PBEsol, all on that one structure, with a cutoff of 450 eV, real-space projectors, Gaussian smearing of 0.05 eV, the Γ point, and the Coulomb kernel cut off across the vacuum. The PAW files are O, Hf_sv_GW, F, H and Cl_GW. Each energy is the difference of two self-consistent total energies, with and without the hole (ΔSCF). The hole is spherical and has no spin, and the rest of the core is frozen. The runs have no spin. The electron leaves the slab. Our own classical correction turns the thin slab, with a hole in every cell, into a thick solid with one hole. It treats the hole as a charge in a layered dielectric (after Komsa and Pasquarello, Phys. Rev. Lett. 110, 095505, 2013), whose permittivity is the slab's own answer to a field in r²SCAN. With a hole the bands' fillings are held, with few or no empty bands, so VASP's warnings of too few bands and of their order are expected. The energy is minimised until a step gains under 3 meV, or for at most 16 steps (twice, if those still gain over 30), in PBEsol from the ground state's orbitals, and then in each other functional from the last one's. That aims at the state which grows out of the ground state, though where the hole pulls an empty level down, electrons can drift into it. Charges are Bader's, from critic2, and count the hole's own. They're only a rough guide to a shift, since a hole makes its atom's basin swell, and the border between two atoms of one element moves easily. So a species' gain of Bader electrons overstates what the hole draws from the slab, most of all where its atom is bonded to the surface. A bond here is a distance within about 0.4 Å of the sum of two covalent radii.", "scale": "The calculation gives only differences, so each functional is made to match one measured line of each element, which no shift depends on: F 1s at 694.31 eV in HF gas (as given by Beach, 1985); Cl 2p3/2 at 207.39 eV in HCl gas (as given by Beach, 1985); Hf 4f7/2 at 14.2 eV from the Fermi level in hafnium (as given by the X-Ray Data Booklet), with HSE06 made to match r²SCAN on HfCl4 gas instead; O 1s at 539.9 eV in H2O gas (as given by Ozaki et al., 2016). ", "known_errors": "Our lab check was on OH, water and small molecules on oxides, half of them on TiO₂. r²SCAN missed 14 measured shifts between two lines of one element in one sample by 0.30 eV on average, or 11% of their mean size (HSE06 by 0.31 eV and PBEsol by 0.29 eV), and by 1.1 at most, and had the right sign in 14 of the 14 of 0.2 eV or more. It missed 4 distances between lines of unlike elements by 0.34 eV on average, or 0.16% (HSE06 by 0.26 eV and PBEsol by 0.53 eV), and by 0.5 at most. That met our own marks. It had no case like this one, with such a species on this sort of substrate, so these values' errors may be larger. A transition metal's own line in a compound is less sure: r²SCAN missed 6 measured shifts of Ti, Cr, Fe and Co between gases by 0.45 eV on average, or 18% (HSE06 by 0.30 eV). The scale of Hf is set in a metallic crystal, and carries over to other materials less well. On such scales r²SCAN's binding energies of gases were off from measurements by -0.1 to +0.1 eV for Sn, -1.2 to -0.3 eV for Ti, -1.1 to -0.3 eV for Cr, +0.3 to +0.4 eV for Fe and +0.2 to +0.9 eV for Co (at most 0.3%), and no other element was tested. A distance between such a line and another element's has that error too, and shifts between like compounds should be surer. On the molecules by which we chose the PAW files, r²SCAN's shifts differed on average from those of all-electron PySCF, whose whole core relaxes, by 0.03 eV for F (3%; 8 molecules; 0.01 eV in the final-state part alone), 0.09 eV for Cl (3%; 7 molecules; 0.03 eV in the final-state part alone), 0.04 eV for Hf (2%; 3 molecules; 0.25 eV in the final-state part alone) and 0.03 eV for O (2%; 8 molecules; 0.05 eV in the final-state part alone). In tests on a few insulators and semiconductors, a line moved by 0.03 eV on average and 0.16 at most with the holes twice as far apart, at the same coverage (21 holes, in PBEsol); by 0.03 eV on average and 0.10 at most with a thicker slab (9 holes, in PBEsol); by 0.01 eV on average and 0.08 at most with a finer k-mesh (15 holes, in PBEsol); by 0.03 eV on average and 0.13 at most with a cutoff of 600 eV and exact projectors (9 holes, in r²SCAN). Between our thin slabs of one compound, the distance of the substrate's own lines from each other varies by up to about 0.4 eV (0.7 in SrTiO₃). No shift of a surface species from a free molecule was checked against measurements, and such a one also has the error of the face's vacuum level. The lines are for this coverage, and include the field of the species in the other cells. In three PBEsol tests outside metals, a quarter of the coverage moved a line by 0.14 to 0.37 eV, or 14 to 27% of the species' change to the vacuum level. A line also depends on its structure: bonds 0.02 Å shorter moved one molecule's Hf 4f by 0.22 eV.", "not_calculated": "The lines of 1 further sort of atom in or beside the species.", "substrate": {"about": "Its own lines are of a hole on one atom near the clean slab's middle, which is only 7 Å under its outermost atoms, moved by their initial-state shifts to the mean of that element's atoms there.", "binding_energy_eV": {"Hf 4f7/2": {"r²SCAN": 21.88, "HSE06": 21.89, "PBEsol": 21.55}, "O 1s": {"r²SCAN": 535.63, "HSE06": 535.63, "PBEsol": 535.78}}, "standard_deviation_of_those_atoms'_levels_in_r²SCAN_eV": {"Hf": 0.26, "O": 0.31}, "electronic_permittivity_in_the_slab's_middle_in_r²SCAN": 4.3, "change_of_the_vacuum_level_from_the_clean_face's_in_r²SCAN_eV": 0.56}, "lines": [{"line": "F 1s", "atom": "F1", "which_is": "F, bonded to 2 Hf of the surface", "atoms_like_it_with_itself": 1, "bond_lengths_ang": {"surface Hf": [2.15, 2.2]}, "height_over_the_clean_face's_outermost_heavy_atom_ang": -2.7, "binding_energy_eV": {"r²SCAN": 689.99, "HSE06": 689.92, "PBEsol": 689.97}, "shifts": [{"from": "free ClF3's F bonded to Cl (the mean of 3 such atoms, at 693.16 eV in r²SCAN, which lie from 692.35 to 694.77)", "eV": {"r²SCAN": -3.17, "HSE06": -3.2, "PBEsol": -3.2}, "initial-state_part_in_r²SCAN_eV": -1.86, "final-state_part_in_r²SCAN_eV": -1.31}], "in_r²SCAN": {"bader_charge_without_and_with_the_hole_e": [-0.75, -0.01], "species'_gain_of_bader_electrons_with_the_hole": 0.25, "correction_for_the_hole's_images_already_included_eV": 2.37}}, {"line": "Cl 2p3/2", "atom": "Cl2", "which_is": "Cl in ClF, bonded to F", "atoms_like_it_with_itself": 1, "bond_lengths_ang": {"F": [1.73]}, "height_over_the_clean_face's_outermost_heavy_atom_ang": -1.4, "rerun": "So r²SCAN and HSE06 were run again from r²SCAN's own ground state, which stops sooner, with less of that transfer, and those are the values here. Where a transfer is real, the first value may be the better one. PBEsol's correction for the images takes the new dipole too. At first r²SCAN gave 206.04 eV.", "doubt": "Its energy was slow to settle, probably as electrons drifted into a level that the hole pulls down. So every functional's value may include some or all of that transfer, and a measured line may be split, or lie higher. ", "binding_energy_eV": {"r²SCAN": 206.26, "HSE06": 206.6, "PBEsol": 206.09}, "shifts": [{"from": "free ClF3's Cl bonded to 3 F", "eV": {"r²SCAN": -6.53, "HSE06": -6.52, "PBEsol": -6.48}, "initial-state_part_in_r²SCAN_eV": -4.59, "final-state_part_in_r²SCAN_eV": -1.94}], "in_r²SCAN": {"bader_charge_without_and_with_the_hole_e": [0.37, 0.72], "species'_gain_of_bader_electrons_with_the_hole": 0.35, "correction_for_the_hole's_images_already_included_eV": 2.53}}, {"line": "F 1s", "atom": "F3", "which_is": "F in ClF, bonded to Cl, and to Hf of the surface", "atoms_like_it_with_itself": 1, "bond_lengths_ang": {"Cl": [1.73], "surface Hf": [2.54]}, "height_over_the_clean_face's_outermost_heavy_atom_ang": -1.6, "doubt": "Its energy was slow to settle, probably as electrons drifted into a level that the hole pulls down. So every functional's value may include some or all of that transfer, and a measured line may be split, or lie higher. ", "binding_energy_eV": {"r²SCAN": 690.98, "HSE06": 690.95, "PBEsol": 690.96}, "shifts": [{"from": "free ClF3's F bonded to Cl (the mean of 3 such atoms, at 693.16 eV in r²SCAN, which lie from 692.35 to 694.77)", "eV": {"r²SCAN": -2.18, "HSE06": -2.16, "PBEsol": -2.22}, "initial-state_part_in_r²SCAN_eV": -0.42, "final-state_part_in_r²SCAN_eV": -1.76}], "in_r²SCAN": {"bader_charge_without_and_with_the_hole_e": [-0.5, 0.06], "species'_gain_of_bader_electrons_with_the_hole": 0.22, "correction_for_the_hole's_images_already_included_eV": 2.55}}, {"line": "F 1s", "atom": "F4", "which_is": "F, bonded to Hf of the surface", "atoms_like_it_with_itself": 1, "bond_lengths_ang": {"surface Hf": [2.03]}, "height_over_the_clean_face's_outermost_heavy_atom_ang": -1.4, "binding_energy_eV": {"r²SCAN": 689.75, "HSE06": 689.64, "PBEsol": 689.84}, "shifts": [{"from": "free ClF3's F bonded to Cl (the mean of 3 such atoms, at 693.16 eV in r²SCAN, which lie from 692.35 to 694.77)", "eV": {"r²SCAN": -3.41, "HSE06": -3.47, "PBEsol": -3.34}, "initial-state_part_in_r²SCAN_eV": -1.86, "final-state_part_in_r²SCAN_eV": -1.55}], "in_r²SCAN": {"bader_charge_without_and_with_the_hole_e": [-0.66, 0.02], "species'_gain_of_bader_electrons_with_the_hole": 0.22, "correction_for_the_hole's_images_already_included_eV": 2.57}}, {"line": "Hf 4f7/2", "atom": "Hf5", "which_is": "surface Hf bonded to 7 O, and to F of the species", "atoms_like_it_with_itself": 1, "bond_lengths_ang": {"O": "2.02 to 2.41", "species F": [2.2]}, "height_over_the_clean_face's_outermost_heavy_atom_ang": -4.5, "binding_energy_eV": {"r²SCAN": 22.03, "HSE06": 22.04, "PBEsol": 21.65}, "shifts": [{"from": "the substrate's own line", "eV": {"r²SCAN": 0.15, "HSE06": 0.15, "PBEsol": 0.1}, "initial-state_part_in_r²SCAN_eV": 0.1, "final-state_part_in_r²SCAN_eV": 0.05}], "in_r²SCAN": {"bader_charge_without_and_with_the_hole_e": [2.64, 2.79], "correction_for_the_hole's_images_already_included_eV": 2.25}}, {"line": "O 1s", "atom": "O6", "which_is": "surface O bonded to O and 3 Hf", "atoms_like_it_with_itself": 2, "bond_lengths_ang": {"O": [1.46], "Hf": [2.22, 2.3, 2.47]}, "height_over_the_clean_face's_outermost_heavy_atom_ang": -4.7, "doubt": "Its energy was slow to settle, probably as electrons drifted into a level that the hole pulls down. So every functional's value may include some or all of that transfer, and a measured line may be split, or lie higher. ", "binding_energy_eV": {"r²SCAN": 538.07, "HSE06": 538.24, "PBEsol": 538.15}, "shifts": [{"from": "the substrate's own line", "eV": {"r²SCAN": 2.44, "HSE06": 2.61, "PBEsol": 2.37}, "initial-state_part_in_r²SCAN_eV": 2.3, "final-state_part_in_r²SCAN_eV": 0.14}], "in_r²SCAN": {"bader_charge_without_and_with_the_hole_e": [-0.69, -0.42], "range_of_the_like_atoms'_initial-state_shifts_from_this_one_eV": [0.0, 0.31], "correction_for_the_hole's_images_already_included_eV": 2.21}}, {"line": "Hf 4f7/2", "atom": "Hf7", "which_is": "surface Hf bonded to 6 O, and to F of the species", "atoms_like_it_with_itself": 1, "bond_lengths_ang": {"O": [2.02, 2.02, 2.03, 2.11, 2.15, 2.21], "species F": [2.54]}, "height_over_the_clean_face's_outermost_heavy_atom_ang": -4.0, "binding_energy_eV": {"r²SCAN": 21.89, "HSE06": 21.88, "PBEsol": 21.55}, "shifts": [{"from": "the substrate's own line", "eV": {"r²SCAN": 0.01, "HSE06": 0.0, "PBEsol": 0.0}, "initial-state_part_in_r²SCAN_eV": -0.06, "final-state_part_in_r²SCAN_eV": 0.07}], "in_r²SCAN": {"bader_charge_without_and_with_the_hole_e": [2.62, 2.77], "correction_for_the_hole's_images_already_included_eV": 2.27}}, {"line": "Hf 4f7/2", "atom": "Hf8", "which_is": "surface Hf bonded to 5 O and F, and to F of the species", "atoms_like_it_with_itself": 1, "bond_lengths_ang": {"O": [2.05, 2.07, 2.13, 2.16, 2.56], "F": [2.15], "species F": [2.03]}, "height_over_the_clean_face's_outermost_heavy_atom_ang": -3.2, "binding_energy_eV": {"r²SCAN": 22.5, "HSE06": 22.51, "PBEsol": 22.14}, "shifts": [{"from": "the substrate's own line", "eV": {"r²SCAN": 0.62, "HSE06": 0.62, "PBEsol": 0.59}, "initial-state_part_in_r²SCAN_eV": 0.45, "final-state_part_in_r²SCAN_eV": 0.17}], "in_r²SCAN": {"bader_charge_without_and_with_the_hole_e": [2.71, 2.87], "correction_for_the_hole's_images_already_included_eV": 2.32}}], "agreement_of_the_functionals": {"shifts_whose_sign_they_agree_on": 6, "shifts_whose_sign_they_disagree_on": 0, "other_shifts_within_0.1_eV_of_zero_in_one_or_more": 2, "their_mean_span": "0.08 eV, or 3% of the shifts' mean size"}, "clean_face's_top_atoms'_binding_energies_in_r²SCAN_eV": ["F bonded to 2 Hf, 1.6 Å deep: 691.22", "Hf bonded to 5 O and F, 3.2 Å deep: 22.53", "O bonded to 3 Hf, 2.7 Å deep: 535.73", "F bonded to Hf, 0.0 Å deep: 690.53", "Hf bonded to 6 O and F, 3.5 Å deep: 22.35", "Hf bonded to 5 F and O, 1.8 Å deep: 23.44", "Hf bonded to 3 O and 4 F, 2.7 Å deep: 22.87", "Hf bonded to 4 O and 2 F, 3.4 Å deep: 22.77"], "structure": {"about": "In Å, with z along the outward normal. The atoms with lines are numbered, and the rest of the species and the slab's nearest atoms follow.", "cell_ang": [[11.045, 0.0, 0.0], [-0.301, 10.819, 0.0], [0.0, 0.0, 23.0]], "atoms": ["F1 0.00 0.00 0.00", "Cl2 -2.66 1.16 1.25", "F3 -2.03 2.76 1.04", "F4 -3.41 -0.82 1.26", "Hf5 -1.02 -0.72 -1.81", "O6 1.17 -0.42 -2.04", "Hf7 -1.42 3.32 -1.36", "Hf8 -3.93 -1.49 -0.58", "O 0.72 -0.31 -3.42", "O -1.39 3.27 -3.38", "O -3.41 2.97 -1.29", "O -2.92 -0.04 -1.65", "O -1.90 -2.14 -0.65", "O 0.23 3.23 -0.19", "O -4.65 -2.15 -2.39", "O -0.71 1.37 -1.92", "O -2.20 5.01 -0.37", "O -1.53 -1.43 -3.76", "F -5.70 -1.75 0.61", "Hf 1.25 1.53 -0.82", "O -5.30 0.13 -0.98", "O -0.24 5.05 -2.05", "O 0.07 -2.66 -2.20", "Hf 1.97 -2.66 -1.36", "O 3.17 0.99 -1.40", "O -3.54 -3.99 -1.00", "F 2.26 0.85 0.88", "O 2.43 -2.49 -3.43", "O 1.41 2.32 -2.80", "F 2.32 -1.63 0.41", "O 3.78 -1.67 -1.47", "Hf 0.40 -2.35 -4.26"]}, "run_times": ["the ground state of a slab in VASP, in PBEsol and then r²SCAN and then HSE06, with its answer to a field (101 atoms): 1,877 s on 16 vCPUs (AMD EPYC).", "a core hole of a slab in VASP, in PBEsol and then r²SCAN and then HSE06, 8 runs (101 atoms): 1,227 to 1,901 s each on 16 vCPUs (AMD EPYC, Intel Xeon).", "a core hole of a slab in VASP, in r²SCAN and then HSE06 (101 atoms): 1,642 s on 16 vCPUs (AMD EPYC)."]}